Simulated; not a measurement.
{"formula": "Hf2AlC", "space_group": "R-3m", "property": "electric field gradients and quadrupole couplings", "method": {"name": "r²SCAN", "program": "dft", "known_error": "In our tests on 74 crystals, 83 quadrupole couplings of various elements lay typically 10% from the measured ones, and within 25% four times in five, though small ones can be far off."}, "notes": ["The gradients are for atoms at rest. Vzz is the tensor's principal value of largest size. A coupling is the size of eQVzz/h, for the isotope's tabulated quadrupole moment Q (Stone, IAEA, INDC(NDS)-0833, 2021).", "Spin–orbit coupling is left out, which can move the gradients at and beside Hf. In our tests it moved some heavy elements' by next to nothing, and Bi's in Bi₂Se₃ by over half."], "caution": "Some of these results are doubtful; see the notes after them.", "structure": {"cell": {"a": 3.264, "c": 21.498}, "sites": [["Hf", "6c", 0, 0, 0.2248], ["Al", "3a", 0, 0, 0], ["C", "3b", 0, 0, 0.5]], "relaxed_in": "r²SCAN", "starting_structure": "a calculated one from the Alexandria database"}, "values": {"sites": {"Hf": {"Vzz_1e21_V_per_m2": 10.2, "asymmetry": 0.0, "isotope": "177Hf", "quadrupole_coupling_size_MHz": 833, "highest_NQR_line_MHz": 178}, "Al": {"Vzz_1e21_V_per_m2": -5.49, "asymmetry": 0.0, "Vzz_axis": "along c", "isotope": "27Al", "quadrupole_coupling_size_MHz": 19.5, "highest_NQR_line_MHz": 5.84}, "C": {"Vzz_1e21_V_per_m2": 0.15, "asymmetry": 0.0}}}, "ground_state": {"method": "r²SCAN", "program": "dft", "energy_above_hull_meV_per_atom": 62, "magnetic_order": "none"}, "notes_on_the_results": {"notes": ["By Löwdin's projections, Al's p orbital along the axis of Vzz holds 1.06 electrons, and the two across it 0.66 each on average. These counts move charge from anions to cations, so they compare only between sites with like neighbours, and to about 0.03 electron. In our tests such counts followed large changes of a gradient, but not always those of about 10%.", "At Hf and C, a coarser mesh of k-points may change the gradient by up to a quarter, or by 0.04 × 10²¹ V/m² where it is small.", "The remaining notes are on the crystal's structure and ground state.", "Another structure of this formula, one built by analogy in space group P6_3/mmc, lies 38 meV per atom below the crystal."]}, "run_times": {"this_property": ["r²SCAN single point with electric field gradients (4 atoms, 17,150 k-points): 20 s on 16 vCPUs (AMD EPYC).", "r²SCAN single point with electric field gradients (4 atoms, 6,250 k-points): 27 s on 4 vCPUs (AMD EPYC).", "r²SCAN single point (4 atoms, 3,200 k-points): 18 s on 4 vCPUs (AMD EPYC).", "Together these used 8.3 vCPU-minutes."]}}